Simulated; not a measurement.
{"formula": "Cs2NdHoO4", "space_group": "P-3m1", "property": "refractive index and optical absorption", "method": {"name": "r²SCAN by independent particles, moved to HSE06's gap, without excitons, local fields, phonons or spin–orbit coupling", "program": "our DFT code", "known_error": "We have no test with 4f electrons held in the core, and in our tests on 54 other crystals with direct gaps over 1.2 eV, it missed the refractive index measured below the gap by 3% on average."}, "notes": ["The 4f electrons of Nd and Ho are held in the core, so every transition from or to them is missing, and the real crystal can absorb light below these onsets.", "The remaining notes are on the crystal's structure and ground state.", "Nd and Ho are calculated as trivalent, with their 4f electrons held in the core, so those moments and levels are left out. Their PAW files are pslibrary's, regenerated with an added f projector that was set by agreement with VASP.", "The gap in r²SCAN is usually too narrow, but the 4f levels that are left out, above all Pr's and Tb's, can really lie inside a wide gap, and make the real one narrower still."], "structure": {"cell": {"a": 3.596, "c": 13.723}, "sites": [["Cs", "2d", "1/3", "2/3", 0.2542], ["Nd", "1a", 0, 0, 0], ["Ho", "1b", 0, 0, 0.5], ["O", "2d", "1/3", "2/3", 0.5791], ["O", "2d", "1/3", "2/3", 0.9115]], "relaxed_in": "r²SCAN", "starting_structure": "a calculated one from the Open Quantum Materials Database"}, "values": {"refractive_index_at_long_wavelengths": 1.93, "electronic_permittivity": 3.72, "refractive_index_at_589_nm": 1.97, "refractive_index_at_589_nm_by_polarisation": {"across c": 1.98, "along c": 1.93}, "birefringence_at_long_wavelengths": 0.053, "birefringence_at_589_nm": 0.053, "abbe_number": 35, "onset_of_direct_absorption_at_1_per_μm_eV": 4.38, "onset_above_band_gap_eV": 0.19, "onset_of_direct_absorption_at_10_per_μm_eV": 5.43, "direct_absorption_at_589_nm_per_μm": 0, "efficiency_of_an_ideal_solar_cell_0.5_μm_thick_by_direct_absorption_percent": 0.0}, "ground_state": {"method": "r²SCAN", "program": "our DFT code", "energy_above_hull_meV_per_atom": 16, "magnetic_order_without_4f_moments": "none"}, "notes_on_the_results": {"notes": ["Every transition is moved up by 0.91 eV, which makes the least direct gap 4.34 eV, as in HSE06. The band gap in HSE06 is 4.18 eV, and without phonons nothing is absorbed between the two.", "The transition across r²SCAN's least direct gap, at M, is weak: its Kane energy 2|p|²/m is 0.43 eV, as a mean over polarisations (0.00 across c and 1.3 along c). The first transition at that point whose mean Kane energy is 1 eV or more lies 1.58 eV higher.", "Some polarisation reaches 1 per μm at 4.34 eV, and at 4.52 eV all of them do, a spread of 0.17 eV. By axis, it is first reached at 4.52 eV across c and 4.34 eV along c.", "Up to 11 eV, the mean ε₂, smoothed by 0.1 eV, has peaks of 3.7 at 7.5 eV, 4.6 at 9.0 eV and 4.3 at 10.8 eV.", "The onsets share the error of HSE06's gap. In our tests on crystals other than halides to which it gave 4 to 6 eV, HSE06 missed 14 measured band gaps by 0.4 eV on average, nearly always too narrow, and 28 edges of absorption by as much, either way."]}, "run_times": {"this_property": ["Our DFT code, HSE06 single point with band energies (8 atoms, 36 k-points, bands at 4 k-points): 46 s on 16 vCPUs (Intel Xeon).", "Our DFT code, r²SCAN single point with independent-particle optics (8 atoms, 144 k-points, 73 bands, k·p interpolation between the k-points): 36 s on 4 vCPUs (Intel Xeon).", "Our DFT code, r²SCAN single point with independent-particle optics (8 atoms, 144 k-points, 1 k-point for the optics, 25 empty bands): 12 s on 4 vCPUs (Intel Xeon).", "Together these used 15 vCPU-minutes."]}}